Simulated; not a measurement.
{"formula": "Rb2Cd3Br8", "space_group": "C2/m", "property": "refractive index and optical absorption", "method": {"name": "r²SCAN+rVV10 by independent particles, moved to HSE06's gap, without excitons, local fields, phonons or spin–orbit coupling", "program": "dft", "known_error": "In our tests on 54 crystals with direct gaps over 1.2 eV, it missed the refractive index measured below the gap by 3% on average, while Abbe numbers were about a quarter too high, and absorption near the edge was often only half the measured."}, "notes": ["The onsets rest on HSE06's gap, which is too narrow in such halides, and leave out excitons, which lower a real edge and so take back part of that error. In our tests on five, that gap lay from 1.5 eV under the measured edge of absorption to 0.3 above it.", "The remaining notes are on the crystal's structure and ground state.", "The gap of a halide in r²SCAN+rVV10 is typically 25 to 35% too narrow, by our tests."], "structure": {"cell": {"a": 16.32, "b": 8.133, "c": 7.115, "beta": 107.29}, "sites": [["Rb", "4i", 0.2604, 0, 0.8304], ["Cd", "2a", 0, 0, 0], ["Cd", "4h", 0, 0.2592, 0.5], ["Br", "4i", 0.0997, 0, 0.4004], ["Br", "4i", 0.3903, 0, 0.5471], ["Br", "8j", 0.0963, 0.2378, 0.8916]], "relaxed_in": "r²SCAN+rVV10", "starting_structure": "a calculated one from the Alexandria database"}, "values": {"refractive_index_at_long_wavelengths": 1.8, "electronic_permittivity": 3.24, "refractive_index_at_589_nm": 1.84, "refractive_index_at_589_nm_by_polarisation": {"nearly perpendicular to the bc plane": 1.83, "at 3° from c": 1.84, "along b": 1.85}, "birefringence_at_long_wavelengths": 0.012, "birefringence_at_589_nm": 0.016, "abbe_number": 27, "onset_of_direct_absorption_at_1_per_μm_eV": 4.38, "onset_above_band_gap_eV": 0.23, "onset_of_direct_absorption_at_10_per_μm_eV": 5.11, "direct_absorption_at_589_nm_per_μm": 0, "efficiency_of_an_ideal_solar_cell_0.5_μm_thick_by_direct_absorption_percent": 0.0}, "ground_state": {"method": "r²SCAN+rVV10", "program": "dft", "energy_above_hull_meV_per_atom": 44, "magnetic_order": "none"}, "notes_on_the_results": {"notes": ["Every transition is moved up by 0.65 eV, which makes the least direct gap 4.18 eV, as in HSE06. The band gap in HSE06 is 4.14 eV, and without phonons nothing is absorbed between the two.", "The transition across r²SCAN+rVV10's least direct gap, at Γ, is forbidden or nearly so: its Kane energy 2|p|²/m is under 0.01 eV. The first transition at that point whose mean Kane energy is 1 eV or more lies 0.18 eV higher.", "Some polarisation reaches 1 per μm at 4.35 eV, and at 4.60 eV all of them do, a spread of 0.25 eV. The first polarisation lies at 3° from c and the last nearly perpendicular to the bc plane, 90° apart.", "Up to 11 eV, the mean ε₂, smoothed by 0.1 eV, has a peak of 5.0 at 7.6 eV."]}, "run_times": {"this_property": ["HSE06 single point with band energies (13 atoms, 15 k-points, bands at 6 k-points): 14 s on 16 vCPUs (AMD EPYC).", "r²SCAN+rVV10 single point with independent-particle optics (13 atoms, 48 k-points, 144 bands, k·p interpolation between the k-points): 2.5 min on 4 vCPUs (Intel Xeon).", "r²SCAN+rVV10 single point with independent-particle optics (13 atoms, 48 k-points, 1 k-point for the optics, 37 empty bands): 65 s on 4 vCPUs (Intel Xeon).", "Together these used 18 vCPU-minutes."]}}